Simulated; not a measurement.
{"property": "core-level binding energies and their shifts (XPS)", "surface": "bare Ta(110)", "species": "Mo(CO)6 (hexacarbonylmolybdenum), adsorbed whole. Its Mo is bonded to 2 Ta of the surface; 4 of its C are each bonded to 3 Ta of the surface; 4 of its O are each bonded to 3 Ta of the surface.", "structure_from": "r²SCAN+rVV10 in our DFT code relaxed it, after a search with a learned potential. It's the lowest structure found in which the adsorbate stays whole, and its reactions, which may lead lower, weren't searched for. In that functional it lies at -10.38 eV from the clean slab and the free adsorbate.", "series": ["Core levels after adsorption of compounds of Mo on bare Ta(110), changing the ligands", "Core levels after adsorption of Mo(CO)6 on the close-packed faces of bare metals, changing the metal"], "slab": "The slab was cut from the bulk crystal, with 4 atomic layers. The lowest 2 are held at the bulk's places. Here its cell has 64 Ta, Mo, 6 C and 6 O in all, on 1.23 nm², which makes 0.81 of the added species per nm².", "definition": "A binding energy is the energy that takes one electron out of that atom's core shell, with the other electrons relaxed and the nuclei held, as in the main line of an X-ray photoelectron spectrum (XPS). It counts from the Fermi level. For a shift from a gas, the clean face's work function is added. A shift is this line less the other, so that a positive one is a higher binding energy. Its initial-state part is the change in the depth of the shell's Kohn–Sham level without a hole, and its final-state part is the rest, which is negative where the hole is better screened. Satellites, multiplets and vibrations are left out.", "method": "Plane-wave PAW DFT in VASP 6.6.1, in r²SCAN, RPBE and PBEsol, all on that one structure, with a cutoff of 450 eV, real-space projectors, Gaussian smearing of 0.15 eV, a shifted 3×3 mesh, and the Coulomb kernel cut off across the vacuum. The PAW files are Ta_pv, Mo_sv, C and O. Each energy is the difference of two self-consistent total energies, with and without the hole (ΔSCF). The hole is spherical and has no spin, and the rest of the core is frozen. The runs have no spin. The electron goes to the Fermi level. Our own classical correction, for a charge and its mirror image with the calculated dipole, takes out the repulsion of the hole's periodic images. Charges are Bader's, from critic2, and count the hole's own. They're only a rough guide to a shift, since a hole makes its atom's basin swell, and the border between two atoms of one element moves easily. So a species' gain of Bader electrons overstates what the hole draws from the slab, most of all where its atom is bonded to the surface. A bond here is a distance within about 0.4 Å of the sum of two covalent radii.", "scale": "The calculation gives only differences, so each functional is made to match one measured line of each element, which no shift depends on: Mo 3d5/2 at 227.9 eV from the Fermi level in molybdenum (as given by the X-Ray Data Booklet); O 1s at 539.9 eV in H2O gas (as given by Ozaki et al., 2016); C 1s at 290.84 eV in CH4 gas (as given by Wang and Chong, 2025); Ta 4f7/2 at 21.6 eV from the Fermi level in tantalum (as given by the X-Ray Data Booklet).", "known_errors": "Our lab check was on faces of metals, clean and with atoms or small molecules. r²SCAN missed 19 measured shifts of the substrate's own top atoms by 0.07 eV on average, or 20% of their mean size (RPBE by 0.06 eV and PBEsol by 0.06 eV), and by 0.1 at most, and had the right sign in 15 of the 15 of 0.2 eV or more. It missed 34 binding energies by 0.20 eV on average, or 0.05% (RPBE by 0.26 eV and PBEsol by 0.27 eV), and by 0.7 at most. In a change of those from one species or surface to another it missed by 0.29 eV, or 23% of the changes' mean size. That met our own marks. It had no case like this one, with such a species on this sort of substrate, so these values' errors may be larger. A transition metal's own line in a compound is less sure: r²SCAN missed 6 measured shifts of Ti, Cr, Fe and Co between gases by 0.45 eV on average, or 18% (HSE06 by 0.30 eV). The scale of Mo is set in a metallic crystal, and carries over to other materials less well. On such scales r²SCAN's binding energies of gases were off from measurements by -0.1 to +0.1 eV for Sn, -1.2 to -0.3 eV for Ti, -1.1 to -0.3 eV for Cr, +0.3 to +0.4 eV for Fe and +0.2 to +0.9 eV for Co (at most 0.3%), and no other element was tested. A distance between such a line and another element's has that error too, and shifts between like compounds should be surer. On the molecules by which we chose the PAW files, r²SCAN's shifts differed on average from those of all-electron PySCF, whose whole core relaxes, by 0.17 eV for Mo (3%; 4 molecules; 0.04 eV in the final-state part alone), 0.03 eV for O (2%; 8 molecules; 0.05 eV in the final-state part alone), 0.05 eV for C (1%; 10 molecules; 0.03 eV in the final-state part alone) and 0.19 eV for Ta (6%; 3 molecules; 0.07 eV in the final-state part alone). In tests on Al, Cu or Ru, a line moved by 0.02 eV on average and 0.07 at most with the holes twice as far apart, at the same coverage (6 holes, in PBEsol); by 0.01 eV on average and 0.02 at most with a finer k-mesh (6 holes, in PBEsol); by 0.04 eV on average and 0.14 at most with a cutoff of 600 eV and exact projectors (6 holes, in r²SCAN). At the top of a tall species the holes' distance moved one by 0.11 eV. No thicker slab of a metal was tested. No shift of a surface species from a free molecule was checked against measurements, and such a one also has the error of the face's vacuum level. The lines are for this coverage, and include the field of the species in the other cells. In three PBEsol tests outside metals, a quarter of the coverage moved a line by 0.14 to 0.37 eV, or 14 to 27% of the species' change to the vacuum level. A line also depends on its structure: bonds 0.02 Å shorter moved one molecule's Hf 4f by 0.22 eV.", "substrate": {"about": "Its own lines are of a hole in a supercell of 64 atoms of the bulk crystal, at the slab's calculated lattice. The scales' crystals have lattices of their own, so even a pure metal's line can differ a little from the one that sets its scale.", "binding_energy_eV": {"Ta 4f7/2": {"r²SCAN": 21.57, "RPBE": 21.57, "PBEsol": 21.57}}, "clean_face's_work_function_eV": {"r²SCAN": 4.89, "RPBE": 4.66, "PBEsol": 4.88}, "work_function_with_the_species_in_r²SCAN_eV": 5.07}, "lines": [{"line": "Mo 3d5/2", "atom": "Mo1", "which_is": "Mo in Mo(CO)6, bonded to 6 C, and to 2 Ta of the surface", "atoms_like_it_with_itself": 1, "bond_lengths_ang": {"C": [2.0, 2.0, 2.33, 2.33, 2.33, 2.33], "surface Ta": [2.76, 2.76]}, "height_over_the_clean_face's_outermost_heavy_atom_ang": 2.2, "binding_energy_eV": {"r²SCAN": 228.11, "RPBE": 228.09, "PBEsol": 228.04}, "shifts": [{"from": "free Mo(CO)6's Mo bonded to 6 C", "eV": {"r²SCAN": -1.85, "RPBE": -1.96, "PBEsol": -1.87}, "initial-state_part_in_r²SCAN_eV": 0.82, "final-state_part_in_r²SCAN_eV": -2.67}], "in_r²SCAN": {"bader_charge_without_and_with_the_hole_e": [1.24, 0.85], "species'_gain_of_bader_electrons_with_the_hole": 0.99, "correction_for_the_hole's_images_already_included_eV": 0.0}}, {"line": "O 1s", "atom": "O2", "which_is": "O in Mo(CO)6, bonded to C, and to 3 Ta of the surface", "atoms_like_it_with_itself": 4, "bond_lengths_ang": {"C": [1.39], "surface Ta": [2.23, 2.24, 2.28]}, "height_over_the_clean_face's_outermost_heavy_atom_ang": 1.5, "binding_energy_eV": {"r²SCAN": 532.19, "RPBE": 532.21, "PBEsol": 532.4}, "shifts": [{"from": "free Mo(CO)6's O bonded to C", "eV": {"r²SCAN": -2.7, "RPBE": -2.7, "PBEsol": -2.52}, "initial-state_part_in_r²SCAN_eV": 0.27, "final-state_part_in_r²SCAN_eV": -2.97}], "in_r²SCAN": {"bader_charge_without_and_with_the_hole_e": [-1.21, -0.78], "species'_gain_of_bader_electrons_with_the_hole": 0.73, "correction_for_the_hole's_images_already_included_eV": 0.0}}, {"line": "C 1s", "atom": "C3", "which_is": "C in Mo(CO)6, bonded to O and Mo, and to 3 Ta of the surface", "atoms_like_it_with_itself": 4, "bond_lengths_ang": {"O": [1.39], "Mo": [2.33], "surface Ta": [2.1, 2.2, 2.31]}, "height_over_the_clean_face's_outermost_heavy_atom_ang": 1.4, "binding_energy_eV": {"r²SCAN": 284.17, "RPBE": 284.27, "PBEsol": 284.51}, "shifts": [{"from": "free Mo(CO)6's C bonded to O and Mo", "eV": {"r²SCAN": -4.34, "RPBE": -4.13, "PBEsol": -4.01}, "initial-state_part_in_r²SCAN_eV": -0.82, "final-state_part_in_r²SCAN_eV": -3.52}], "in_r²SCAN": {"bader_charge_without_and_with_the_hole_e": [-0.47, -0.83], "species'_gain_of_bader_electrons_with_the_hole": 0.98, "correction_for_the_hole's_images_already_included_eV": 0.0}}, {"line": "O 1s", "atom": "O4", "which_is": "O in Mo(CO)6, bonded to C", "atoms_like_it_with_itself": 2, "bond_lengths_ang": {"C": [1.15]}, "height_over_the_clean_face's_outermost_heavy_atom_ang": 4.4, "doubt": "The hole draws much of an electron from the slab, although it lies over 4 Å above the surface. That state may be weak in a spectrum, whose main line would then lie higher.", "binding_energy_eV": {"r²SCAN": 532.31, "RPBE": 532.26, "PBEsol": 532.32}, "shifts": [{"from": "free Mo(CO)6's O bonded to C", "eV": {"r²SCAN": -2.58, "RPBE": -2.65, "PBEsol": -2.59}, "initial-state_part_in_r²SCAN_eV": -0.38, "final-state_part_in_r²SCAN_eV": -2.2}], "in_r²SCAN": {"bader_charge_without_and_with_the_hole_e": [-1.13, -0.72], "species'_gain_of_bader_electrons_with_the_hole": 0.86, "correction_for_the_hole's_images_already_included_eV": -0.03}}, {"line": "C 1s", "atom": "C5", "which_is": "C in Mo(CO)6, bonded to O and Mo", "atoms_like_it_with_itself": 2, "bond_lengths_ang": {"O": [1.15], "Mo": [2.0]}, "height_over_the_clean_face's_outermost_heavy_atom_ang": 3.6, "binding_energy_eV": {"r²SCAN": 285.79, "RPBE": 285.62, "PBEsol": 285.81}, "shifts": [{"from": "free Mo(CO)6's C bonded to O and Mo", "eV": {"r²SCAN": -2.72, "RPBE": -2.78, "PBEsol": -2.7}, "initial-state_part_in_r²SCAN_eV": -0.2, "final-state_part_in_r²SCAN_eV": -2.52}], "in_r²SCAN": {"bader_charge_without_and_with_the_hole_e": [0.88, 0.26], "species'_gain_of_bader_electrons_with_the_hole": 0.92, "correction_for_the_hole's_images_already_included_eV": -0.01}}, {"line": "Ta 4f7/2", "atom": "Ta6", "which_is": "surface Ta bonded to 10 Ta, and to 2 C and 2 O of the species", "atoms_like_it_with_itself": 2, "bond_lengths_ang": {"Ta": "2.82 to 3.29", "species C": [2.2, 2.2], "species O": [2.28, 2.28]}, "height_over_the_clean_face's_outermost_heavy_atom_ang": 0.0, "binding_energy_eV": {"r²SCAN": 22.41, "RPBE": 22.34, "PBEsol": 22.32}, "shifts": [{"from": "the substrate's own line", "eV": {"r²SCAN": 0.84, "RPBE": 0.77, "PBEsol": 0.75}, "initial-state_part_in_r²SCAN_eV": 0.77, "final-state_part_in_r²SCAN_eV": 0.07}], "in_r²SCAN": {"bader_charge_without_and_with_the_hole_e": [0.72, 0.01], "correction_for_the_hole's_images_already_included_eV": 0.0}}, {"line": "Ta 4f7/2", "atom": "Ta7", "which_is": "surface Ta bonded to 10 Ta, and to 2 C and Mo of the species", "atoms_like_it_with_itself": 2, "bond_lengths_ang": {"Ta": "2.79 to 3.55", "species C": [2.1, 2.1], "species Mo": [2.76]}, "height_over_the_clean_face's_outermost_heavy_atom_ang": 0.0, "binding_energy_eV": {"r²SCAN": 22.2, "RPBE": 22.13, "PBEsol": 22.1}, "shifts": [{"from": "the substrate's own line", "eV": {"r²SCAN": 0.63, "RPBE": 0.56, "PBEsol": 0.54}, "initial-state_part_in_r²SCAN_eV": 0.45, "final-state_part_in_r²SCAN_eV": 0.18}], "in_r²SCAN": {"bader_charge_without_and_with_the_hole_e": [0.76, -0.01], "correction_for_the_hole's_images_already_included_eV": 0.0}}, {"line": "Ta 4f7/2", "atom": "Ta8", "which_is": "surface Ta bonded to 10 Ta, and to O and C of the species", "atoms_like_it_with_itself": 4, "bond_lengths_ang": {"Ta": "2.79 to 3.33", "species O": [2.24], "species C": [2.31]}, "height_over_the_clean_face's_outermost_heavy_atom_ang": 0.1, "binding_energy_eV": {"r²SCAN": 22.33, "RPBE": 22.28, "PBEsol": 22.28}, "shifts": [{"from": "the substrate's own line", "eV": {"r²SCAN": 0.76, "RPBE": 0.71, "PBEsol": 0.71}, "initial-state_part_in_r²SCAN_eV": 0.81, "final-state_part_in_r²SCAN_eV": -0.05}], "in_r²SCAN": {"bader_charge_without_and_with_the_hole_e": [0.31, -0.39], "correction_for_the_hole's_images_already_included_eV": 0.0}}, {"line": "Ta 4f7/2", "atom": "Ta9", "which_is": "surface Ta bonded to 10 Ta, and to O of the species", "atoms_like_it_with_itself": 4, "bond_lengths_ang": {"Ta": "2.79 to 3.38", "species O": [2.23]}, "height_over_the_clean_face's_outermost_heavy_atom_ang": 0.0, "binding_energy_eV": {"r²SCAN": 22.19, "RPBE": 22.14, "PBEsol": 22.15}, "shifts": [{"from": "the substrate's own line", "eV": {"r²SCAN": 0.62, "RPBE": 0.58, "PBEsol": 0.58}, "initial-state_part_in_r²SCAN_eV": 0.75, "final-state_part_in_r²SCAN_eV": -0.13}], "in_r²SCAN": {"bader_charge_without_and_with_the_hole_e": [0.18, -0.51], "correction_for_the_hole's_images_already_included_eV": 0.0}}], "agreement_of_the_functionals": {"shifts_whose_sign_they_agree_on": 9, "shifts_whose_sign_they_disagree_on": 0, "their_mean_span": "0.12 eV, or 6% of the shifts' mean size"}, "clean_face's_top_atoms'_binding_energies_in_r²SCAN_eV": ["Ta bonded to 10 Ta, 0.0 Å deep: 21.91", "Ta bonded to 14 Ta, 2.2 Å deep: 21.58"], "structure": {"about": "In Å, with z along the outward normal. The atoms with lines are numbered, and the rest of the species and the slab's nearest atoms follow.", "cell_ang": [[11.41, 0.0, 0.0], [-3.803, 10.757, 0.0], [0.0, 0.0, 22.0]], "atoms": ["Mo1 0.00 0.00 0.00", "O2 -3.36 0.39 -0.70", "C3 -2.18 -0.34 -0.76", "O4 -1.79 1.26 2.26", "C5 1.12 -0.80 1.45", "Ta6 -1.89 1.34 -2.16", "Ta7 -1.03 -1.45 -2.12", "Ta8 -3.82 -1.33 -2.06", "Ta9 -4.75 1.40 -2.11", "C 2.18 0.34 -0.76", "O 3.36 -0.39 -0.70", "C -0.41 2.17 -0.76", "O -1.49 3.04 -0.70", "O 1.78 -1.27 2.26", "C 0.41 -2.17 -0.76", "O 1.49 -3.04 -0.70", "C -1.12 0.79 1.45", "Ta 1.03 1.45 -2.12", "Ta 1.89 -1.34 -2.16", "Ta 2.90 -4.01 -2.11", "Ta 4.75 -1.40 -2.11", "Ta -2.90 4.02 -2.11", "Ta -0.02 4.04 -2.06", "Ta 3.82 1.33 -2.06", "Ta 0.02 -4.04 -2.06", "Ta -1.93 -2.73 -4.42", "Ta -3.80 2.69 -4.40", "Ta -5.70 0.00 -4.36", "Ta -0.93 2.72 -4.42", "Ta -2.87 -0.03 -4.42", "Ta -5.74 4.06 -2.13", "Ta -4.76 -2.69 -4.38", "Ta -2.88 -4.07 -2.16", "Ta 0.00 0.00 -4.41", "Ta -6.65 2.69 -4.38", "Ta 0.93 -2.72 -4.42", "Ta -5.67 -4.06 -2.13"]}, "run_times": ["the ground state of a slab in VASP, in PBEsol and then RPBE and then r²SCAN (77 atoms): 2,307 s on 16 vCPUs (AMD EPYC).", "a core hole of a slab in VASP, in PBEsol and then RPBE and then r²SCAN, 9 runs (77 atoms): 2,101 to 3,291 s each on 16 vCPUs (AMD EPYC, Intel Xeon)."]}